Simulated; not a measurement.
{"formula": "HgCd2S3", "space_group": "Cc", "property": "second-order optical susceptibility", "method": {"name": "r²SCAN perturbation theory to third order, for the electrons at low frequency with the ions held, on the structure from r²SCAN+rVV10", "program": "The DFT code, with our own scripts for the figures over directions", "known_error": "In our tests on CdTe, ZnGeP₂, GaAs and ZnO, whose gaps in r²SCAN are under 1.5 eV, the largest entries were 1.2, 1.2, 1.35 and 3.2 times those measured with infrared light (ZnO's by Zu et al., arXiv:2304.14532), and a smaller entry was far rougher."}, "notes": ["The response has local fields but no excitons, and keeps r²SCAN's own gap, which is about 0.9 eV on its k-mesh, though a mesh can miss the band edges.", "d is half of χ⁽²⁾, in Voigt's notation with x along a, y along b and z normal to both. Symmetry, and Kleinman's at low frequency, gives the entries that aren't listed, and all change sign in the inverted crystal.", "A powder's d is Kurtz and Perry's root mean square over orientations, which ignores phase matching. The largest d is a size, without its sign.", "Miller's ratio is the powder's d over the cube of the mean linear susceptibility.", "The tests that give the known error had no compound of Hg.", "The values leave out spin–orbit coupling.", "The remaining notes are on the crystal's structure and ground state.", "Without spin–orbit coupling, a narrow gap in r²SCAN+rVV10 of a compound of Sb, Te, Hg or Tl can be too wide as well as too narrow."], "values": {"powder_d_pm_per_V": 29.6, "largest_d_with_pump_and_harmonic_polarised_alike_pm_per_V": 41.3, "light_polarised_for_that_d": "along z", "d_pm_per_V": {"d33": -41.3, "d12": -28.5, "d11": 28.1, "d32": 20.4, "d31": 19.8, "d13": 0.36}, "refractive_indices_for_light_polarised": {"along b": 2.552, "at θ = 79° from z and φ = 0° from x": 2.556, "at θ = 11° from z and φ = 180° from x": 2.568}, "miller_ratio_pm_per_V": 0.173}, "structure": {"cell": {"a": 7.182, "b": 12.436, "c": 7.188, "beta": 109.53}, "sites": [["Hg", "4a", 0, 0.0841, 0], ["Cd", "4a", 0.0001, 0.25, 0.5002], ["Cd", "4a", 0.4985, 0.0829, 0.5002], ["S", "4a", 0.3729, 0.4159, 0.123], ["S", "4a", 0.3739, 0.2483, 0.6266], ["S", "4a", 0.3774, 0.0837, 0.1266]], "relaxed_in": "r²SCAN+rVV10", "starting_structure": "a calculated one from the Alexandria database"}, "ground_state": {"method": "r²SCAN+rVV10", "program": "dft", "energy_above_hull_meV_per_atom": 18, "magnetic_order": "none"}, "run_times": {"this_property": ["r²SCAN DFPT Raman tensors and χ⁽²⁾ with their ground state (12 atoms, 4×4×4 k-mesh, 9×9×9 k-mesh for the density and further k-points of its own for the field's response): 50 min on 16 vCPUs (AMD EPYC)."]}}